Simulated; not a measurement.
{"formula": "Rb3Tl2Cl3F2", "space_group": "I4/mmm", "property": "electric field gradients and quadrupole couplings", "method": {"name": "r²SCAN+rVV10", "program": "dft", "known_error": "In our tests on 74 crystals, 83 quadrupole couplings of various elements lay typically 10% from the measured ones, and within 25% four times in five, though small ones can be far off."}, "notes": ["The gradients are for atoms at rest. Vzz is the tensor's principal value of largest size. A coupling is the size of eQVzz/h, for the isotope's tabulated quadrupole moment Q (Stone, IAEA, INDC(NDS)-0833, 2021). A site's number counts its element's sites in the structure's order.", "Spin–orbit coupling is left out, which can move the gradients at and beside Tl. In our tests it moved some heavy elements' by next to nothing, and Bi's in Bi₂Se₃ by over half.", "We haven't compared a gradient at Tl with measurement, so the known error doesn't cover it.", "The remaining notes are on the crystal's structure and ground state.", "Without spin–orbit coupling, the gap in r²SCAN+rVV10 of a halide of Tl or Pb is typically about 10% too narrow.", "With spin–orbit coupling a gap in r²SCAN+rVV10 is usually too narrow, so it needn't be nearer the real one than the gap without."], "structure": {"cell": {"a": 4.526, "c": 32.451}, "sites": [["Rb", "2a", 0, 0, 0], ["Rb", "4e", 0, 0, 0.398], ["Tl", "4e", 0, 0, 0.2121], ["Cl", "2b", 0, 0, 0.5], ["Cl", "4e", 0, 0, 0.0998], ["F", "4d", 0, 0.5, 0.25]], "relaxed_in": "r²SCAN+rVV10", "starting_structure": "a calculated one from the Alexandria database"}, "values": {"sites": {"Rb1": {"Vzz_1e21_V_per_m2": 0.47, "asymmetry": 0.0, "isotope": "87Rb", "quadrupole_coupling_size_MHz": 1.5, "highest_NQR_line_MHz": 0.751}, "Rb2": {"Vzz_1e21_V_per_m2": 5.65, "asymmetry": 0.0, "isotope": "87Rb", "quadrupole_coupling_size_MHz": 18.2, "highest_NQR_line_MHz": 9.12}, "Tl": {"Vzz_1e21_V_per_m2": -0.4, "asymmetry": 0.0}, "Cl1": {"Vzz_1e21_V_per_m2": 1.04, "asymmetry": 0.0, "Vzz_axis": "along c (towards a neighbouring Rb)", "isotope": "35Cl", "quadrupole_coupling_size_MHz": 2.05, "highest_NQR_line_MHz": 1.02}, "Cl2": {"Vzz_1e21_V_per_m2": -0.36, "asymmetry": 0.0, "Vzz_axis": "along c (towards a neighbouring Rb)", "isotope": "35Cl", "quadrupole_coupling_size_MHz": 0.712, "highest_NQR_line_MHz": 0.356}, "F": {"Vzz_1e21_V_per_m2": -1.49, "asymmetry": 0.0}}}, "ground_state": {"method": "r²SCAN+rVV10", "program": "dft", "energy_above_hull_meV_per_atom": 82, "magnetic_order": "none"}, "notes_on_the_results": {"notes": ["By Löwdin's projections, Cl1's p orbital along the axis of Vzz holds 1.94 electrons, and the two across it 1.94 each on average; Cl2's p orbital along the axis of Vzz holds 1.92 electrons, and the two across it 1.94 each on average. These counts move charge from anions to cations, so they compare only between sites with like neighbours, and to about 0.03 electron. In our tests an imbalance of under 0.2 electron followed the gradient poorly."]}, "run_times": {"this_property": ["r²SCAN+rVV10 single point with electric field gradients (10 atoms, 128 k-points): 14 s on 4 vCPUs (AMD EPYC).", "r²SCAN+rVV10 single point (10 atoms, 128 k-points): 33 s on 4 vCPUs (Intel Xeon).", "Together these used 3.1 vCPU-minutes."]}}